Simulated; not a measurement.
{"kind": "a ferroelectric domain wall's energy and its barrier to moving", "material": "ZnS", "phase": "wurtzite (P6₃mc), whose non-polar parent has flat hexagonal layers. That phase is assumed, and needn't be the stable one, nor switch in practice", "condition": "a bulk crystal strained across its polar axis, by −4% in both directions, with c relaxed, as in a film", "wall": "180° wall on (21-30), an IDB* with a kink every 2½ cells, whose step moves those kinks", "method": "Plane-wave PAW DFT at 0 K, with no applied field and no zero-point energy, in our DFT code, whose builds are named with the runs below. The main method is r²SCAN+rVV10, on whose forces the structures were relaxed. The periodic cell has 108 sites and two walls, and is 32 Å long. Its first two vectors are the single domain's, and its third was free, under that domain's own stress, so that the energies are enthalpies. The two domains were joined at a plane and relaxed, from 3 starts. The learned potential PET-MAD then relaxed 15 shaken or shifted copies of one wall, and found no other low form that passed our tests. The step is a climbing elastic band of 7 images, on which one wall moves by 1.19 Å to its next like place, everywhere at once. PET-MAD relaxed 4 starting paths, and DFT 2 of them, with steps that the potential proposed. All that was done again in r²SCAN and PBEsol, each from its own relaxed crystal. The values in LDA and HSE06 are single points on the main method's structures, stretched to each one's own lattice, which tend to agree better than separate relaxations would. Our DFT code's energies are on a 3×2×1 k-mesh through Γ, where the relaxations had it shifted, at a cutoff of 360 eV (300 in HSE06). Its search for lower electronic states was on for each of those points, which were closed shells, without spin. A real wall moves far more easily, by small nuclei and with the help of heat.", "numerical_checks": "In a few early wurtzites and PbTiO₃, VASP's wall energies and barriers on the same structures lay within 3% of these. In 19 walls a search three times as wide changed no energy by over 0.1%, and lowered no barrier by over 3.4 mJ/m² (7%). In short cells of 17 wurtzites and PbTiO₃ the RPA's wall energies lay 3 to 14% over r²SCAN's, and its barriers within 9%. In AgI, CuI and CuBr its energies were 25 to 290% higher, and its barriers up to 41%. In nine fluorites its energies lay within 3%, but for the Pbca wall's, which were about 10 mJ/m² (35 to 71%) lower, and its barriers were up to 54% higher. In longer cells GaN's values moved by under 1%, and the energy and barrier of PbTiO₃'s 90° wall by 1.5 and 11%.", "series": ["The 180° wall on (21-30), an IDB* with a kink every 2½ cells, whose step moves those kinks, in bulk ZnS that is strained across its polar axis, changing the biaxial strain"], "lab_check": "No measured barrier or binding energy was found, nor any directly measured wall energy, so those are unchecked. The main method met five of six marks on walls' structure and gap, which were set beforehand. At GaN's (10-10) wall one domain's Ga layers lie 7.5 pm along c from the other's N layers, against a measured 8 ± 1 (7% less), and the wall expands by 4.7 pm, against 0 ± 4, which is the miss (1.7% of the planes' spacing; Labat et al., doi:10.1021/acsnano.5b03857). That plane is lower than (11-20), as is seen. The gap there is unchanged within 0.4%, where luminescence suggests a fall of 0.55% (arXiv:1607.04036). That met its mark only barely, so small changes of a gap shouldn't be trusted. In GaN with 31% Sc, the steps between facing columns are 2% larger for the metals, and 15% smaller for N, than those imaged in a film that its authors modelled at that share (arXiv:2312.08645).", "wall_energy_mJ_per_m2": {"r²SCAN+rVV10": 263.9, "r²SCAN": 239.4, "PBEsol": 238.7, "LDA": 271.8, "HSE06": 213.0}, "barrier_to_one_step_mJ_per_m2": {"r²SCAN+rVV10": 121.0, "r²SCAN": 118.1, "PBEsol": 125.1, "LDA": 136.0, "HSE06": 114.4}, "agreement": "The methods agree on the sign of the wall's energy, and span 22% of the largest value. The methods agree on the sign of the barrier, and span 16% of the largest value.", "frame": "The wall lies in the xy plane, with the domain A above it and B below, and a step moves it upwards, so that B grows. From the non-polar parent, A's cations are shifted against its anions towards +x, and B's towards −x, and at a 90° wall both towards +z as well. A row is a line of atoms along x.", "in_r²SCAN+rVV10": {"single_domain": {"lattice_Å": {"a": 3.64, "c": 6.385}, "tensile_stress_GPa": {"a": -7.2, "c": 0.0}, "change_of_polarisation_as_the_wall_passes_by_Berry_phases_µC_per_cm2": 144.7}, "expansion_across_the_wall_pm": 9, "offset_of_A's_cation_lattice_from_B's_along_x_and_y_pm": [119, -1], "rows_across_the_wall": {"columns": "element, height above the wall (Å), shift along x (Å) from the middle of its three anions in the basal plane and the two along c", "rows": ["Zn -7.5 -0.889", "Zn -6.8 -0.890", "Zn -6.4 -0.890", "Zn -5.6 -0.887", "Zn -5.2 -0.895", "Zn -4.4 -0.893", "Zn -4.0 -0.896", "Zn -3.2 -0.893", "Zn -2.8 -0.897", "Zn -2.0 -0.890", "Zn -1.6 -0.763", "Zn -0.8 -0.752", "Zn -0.4 -0.761", "Zn 0.4 0.761", "Zn 0.8 0.753", "Zn 1.6 0.763", "Zn 2.0 0.889", "Zn 2.8 0.897", "Zn 3.2 0.893", "Zn 4.0 0.896", "Zn 4.4 0.893", "Zn 5.2 0.895", "Zn 5.6 0.887", "Zn 6.4 0.890", "Zn 6.8 0.889", "Zn 7.5 0.889", "Zn 7.9 0.890"]}, "bonds_and_charges": {"about": "An ion's neighbours are the counter-ions within 1.27 times the mean of its three shortest bonds.", "in_a_domain": {"Zn": {"ions_by_number_of_neighbours": {"4": 2}, "shortest_mean_longest_bond_Å": [2.282, 2.287, 2.303], "least_and_most_Bader_charge": [0.96, 0.96]}, "S": {"least_and_most_Bader_charge": [-0.96, -0.96]}}, "within_2.9_Å_of_the_wall": {"Zn": {"ions_by_number_of_neighbours": {"4": 10}, "shortest_mean_longest_bond_Å": [2.243, 2.279, 2.328], "least_and_most_Bader_charge": [0.96, 0.97]}, "S": {"least_and_most_Bader_charge": [-0.98, -0.96]}}, "the_same_at_the_top_of_the_step": {"Zn": {"ions_by_number_of_neighbours": {"3": 1, "4": 9}, "shortest_mean_longest_bond_Å": [2.217, 2.274, 2.376], "least_and_most_Bader_charge": [0.96, 0.98]}, "S": {"least_and_most_Bader_charge": [-1.02, -0.95]}}}, "step": {"wall's_area_in_the_cell_Å2": 61.5, "images'_energies_meV": [0, 124, 368, 464, 348, 464, 368, 124, 0], "share_of_the_step's_dipole_by_formal_charges": [0.0, 0.07, 0.2, 0.32, 0.5, 0.68, 0.8, 0.93, 1.0], "furthest_move": "Zn, by 1.16 Å", "order": "The cell's 2 moving rows go one after another.", "field_that_would_tilt_every_image_below_the_start_to_first_order_MV_per_cm": 28.0}}, "in_r²SCAN": {"lattice_Å": {"a": 3.655, "c": 6.401}, "tensile_stress_GPa": {"a": -7.1, "c": 0.0}, "change_of_polarisation_as_the_wall_passes_by_Berry_phases_µC_per_cm2": 142.8}, "in_PBEsol": {"lattice_Å": {"a": 3.631, "c": 6.369}, "tensile_stress_GPa": {"a": -7.0, "c": 0.0}, "change_of_polarisation_as_the_wall_passes_by_Berry_phases_µC_per_cm2": 144.9}, "band_edges": {"about": "On the k-mesh, with the potentials lined up in the middles of the domains.", "r²SCAN+rVV10": {"gap_of_a_single_domain_eV": 2.672, "gap_of_the_cell_with_walls_eV": 2.742, "shifts_of_its_valence_and_conduction_edges_eV": [0.01, 0.08]}, "HSE06": {"gap_of_a_single_domain_eV": 3.282, "gap_of_the_cell_with_walls_eV": 3.356, "shifts_of_its_valence_and_conduction_edges_eV": [0.0, 0.07]}}, "structure_in_r²SCAN+rVV10": {"about": "The atoms within 5.5 Å of the plane where the domains were joined, in Å.", "cell": [[6.385, 0.0, 0.0], [0.0, 9.63, 0.0], [0.0, 3.413, 32.344]], "atoms": ["Zn 2.590 2.065 -5.221", "S 0.290 2.072 -5.203", "Zn -0.601 6.208 -4.415", "S 3.483 6.191 -4.415", "Zn 2.589 8.250 -4.013", "S 0.288 8.265 -3.994", "Zn -0.598 2.778 -3.219", "S 3.496 2.763 -3.243", "Zn 2.593 4.807 -2.828", "S 0.302 4.828 -2.832", "Zn -0.596 8.961 -1.995", "S 3.501 8.932 -2.029", "Zn 2.603 1.349 -1.732", "S 0.276 1.387 -1.663", "Zn -0.580 5.567 -0.888", "S 3.479 5.507 -0.864", "Zn 2.607 7.539 -0.488", "S 0.285 7.586 -0.431", "Zn 0.573 2.089 0.494", "S 2.894 2.042 0.436", "Zn 3.760 4.062 0.887", "S -0.299 4.123 0.863", "Zn 0.576 8.279 1.737", "S 2.903 8.241 1.668", "Zn 3.775 0.667 2.001", "S -0.322 0.697 2.034", "Zn 0.587 4.823 2.827", "S 2.877 4.802 2.831", "Zn 3.777 6.850 3.226", "S -0.317 6.865 3.249", "Zn 0.590 1.377 4.019", "S 2.891 1.363 3.999", "Zn 3.780 3.421 4.413", "S -0.304 3.438 4.413", "Zn 0.589 7.563 5.227", "S 2.890 7.556 5.210"]}, "run_times": ["r²SCAN+rVV10 relaxation of the unit cell in our DFT code, with starts or steps proposed by the learned potential PET-MAD, and its Berry phases, 2 runs (4 atoms): 22 to 26 s each on 8 vCPUs (AMD EPYC).", "r²SCAN+rVV10 relaxations and elastic bands of a clean wall in our DFT code, with starts or steps proposed by the learned potential PET-MAD (108 atoms): 1,033 s on 16 vCPUs (AMD EPYC).", "r²SCAN+rVV10 single points in our DFT code, with a search for lower electronic states (108 atoms): 49 s on 16 vCPUs (AMD EPYC).", "LDA relaxation of the unit cell in our DFT code, with starts or steps proposed by the learned potential PET-MAD, and its Berry phases, 2 runs (4 atoms): 22 to 36 s each on 8 vCPUs (AMD EPYC).", "LDA single points in our DFT code, with a search for lower electronic states (108 atoms): 38 s on 16 vCPUs (AMD EPYC).", "HSE06 relaxation of the unit cell in our DFT code, with starts or steps proposed by the learned potential PET-MAD, 2 runs (4 atoms): 25 to 38 s each on 8 vCPUs (AMD EPYC).", "HSE06 single points in our DFT code, with a search for lower electronic states (108 atoms): 26 s on one H200.", "r²SCAN relaxation of the unit cell in our DFT code, with starts or steps proposed by the learned potential PET-MAD, and its Berry phases, 2 runs (4 atoms): 24 to 26 s each on 8 vCPUs (AMD EPYC).", "r²SCAN relaxations and elastic bands of a clean wall in our DFT code, with starts or steps proposed by the learned potential PET-MAD (108 atoms): 1,416 s on 16 vCPUs (AMD EPYC).", "r²SCAN single points in our DFT code, with a search for lower electronic states (108 atoms): 55 s on 16 vCPUs (AMD EPYC).", "PBEsol relaxation of the unit cell in our DFT code, with starts or steps proposed by the learned potential PET-MAD, and its Berry phases, 2 runs (4 atoms): 18 to 19 s each on 8 vCPUs (AMD EPYC).", "PBEsol relaxations and elastic bands of a clean wall in our DFT code, with starts or steps proposed by the learned potential PET-MAD (108 atoms): 1,025 s on 16 vCPUs (AMD EPYC).", "PBEsol single points in our DFT code, with a search for lower electronic states (108 atoms): 32 s on 16 vCPUs (AMD EPYC)."]}